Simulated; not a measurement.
{"formula": "La4CuZn", "space_group": "P4/mmm", "property": "magnetic ground state among collinear orders", "method": {"name": "r²SCAN", "program": "dft", "known_error": "On metals with no moment on V to Ni or in an f shell in our tests, it told rightly whether a magnet has a net moment or is an antiferromagnet in 4 of 7, gave moments to 7 of 18 that have no magnetic order, and made weak magnets' moments several times too large. Its competing phases and elements may have used any of our builds. Put on one zero, their energies agreed within 0.13 meV per atom in nine of ten, but about one magnetic run in fifty ended in another state."}, "notes": ["The moments are spins alone, and a site's is that within a sphere whose radius is about 0.4 of its atom's shortest bond.", "A label such as La1 counts that element's sites, in the structure's order.", "The polarisation is averaged over about 0.1 eV.", "r²SCAN can give a metal moments that are too large, or that the real one lacks, and can choose the wrong order."], "caution": "Some of these results are doubtful; see the notes after them.", "values": {"magnetic_order": "ferromagnetic", "kind_of_order_is_decided_in_this_method": false, "net_moment_μB_per_formula_unit": 2.05, "magnetisation_T": 0.13, "site_moments_μB": {"La1": 0.23, "La2": 0.21, "Cu": -0.03, "Zn": -0.07}, "spin_polarisation_at_fermi_level_percent": 1, "list_of_orders": [{"order": "parallel spins", "energy_meV_per_magnetic_atom": 0}, {"order": "spins opposed in none of the La2–La2 pairs at 3.44 Å and all of the La1–La1 pairs at 3.59 Å", "energy_meV_per_magnetic_atom": 14.7}, {"order": "spins opposed in all of the La2–La2 pairs at 3.44 Å and none of the La1–La1 pairs at 3.59 Å", "energy_meV_per_magnetic_atom": 16.6}]}, "structure": {"cell": {"a": 3.765, "c": 12.519}, "sites": [["La", "2g", 0, 0, 0.3565], ["La", "2h", 0.5, 0.5, 0.1372], ["Cu", "1a", 0, 0, 0], ["Zn", "1d", 0.5, 0.5, 0.5]], "relaxed_in": "r²SCAN", "starting_structure": "a calculated one from the Alexandria database"}, "ground_state": {"method": "r²SCAN", "program": "dft", "energy_above_hull_meV_per_atom": 21}, "notes_on_the_results": {"notes": ["A rougher run with slight opposed spins ended close enough in energy to parallel spins that those may not be the lowest, so the kind of order isn't decided.", "By their coarse meshes of k-points, the list's energies can be several meV off.", "This is the lowest state found from 17 collinear starts. The list's distances and energies, per La, are from rougher runs with fewer k-points, on the structure relaxed from parallel spins. With the two compared states relaxed and with the full k-points, the best other state of short period (spins opposed in all of the La2–La2 pairs at 3.44 Å and all of La1–La1 at 3.59 Å) lies 28 meV per La higher. An order that turns over less often, as with two layers up and two down, or unevenly, as with one spin in four, lies closer to parallel spins, at +15.4 meV per La with the full k-points, but isn't counted as the best other state. At least one more order whose period is longer than the shortest in its direction lies closer too, and isn't counted either. The list leaves out further states, from +27 up. One rougher run, whose opposed spins are slight within the atomic spheres, ended 9.1 meV per La above parallel spins, and isn't counted among the other states. So parallel spins may lead by less or not at all."]}}